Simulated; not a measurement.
{"formula": "RuSe2", "space_group": "Pa-3", "property": "orbital make-up of the electronic states", "method": {"name": "r²SCAN, with Löwdin's projections of the states", "program": "our DFT code", "known_error": "In our tests on 61 crystals, our DFT code and VASP agreed within 0.05 eV on a centre and 1 point on a share nine times in ten, but another choice of orbitals often changes a share by 10 to 60% of itself, and typically moves a centre by 0.1 eV, or by 0.3 for an early metal's d and 0.7 for a metal's p."}, "notes": ["Our DFT code projects the states on free atoms' orbitals, made orthogonal by Löwdin's method, and our own script averages over energy, so counts and shares are approximate.", "A shell's centre is the mean energy of the middle 80% of its filled states, over all its element's atoms, and its marks are the means around their 10% and 90% points. Its count includes its share of the bonds, so a formally empty shell has one too.", "Energies are from the valence-band top, and states are counted down to −12 eV, or −17 for Se 4p. A shell may have gaps between its marks, so its centre is a mean and needn't be a level. Weight in a distant band can pull a mark far out, and the centre too.", "The shares of the highest filled and the lowest empty state are means over any states that are degenerate with them. Those within 0.3 eV can differ, since a flatter band nearby can outweigh that state.", "The rest of the states lies in shells that aren't named, such as most elements' outer s, or in no orbital, as between the atoms. Most metals' empty p shells aren't projected on, so their neighbours' counts and shares take in part of that weight.", "These states are calculated without spin–orbit coupling, which would split Se 4p."], "values": {"filled_shells": {"Ru 4d": {"electrons_per_atom": 7.2, "centre_eV": -1.57, "lower_mark_eV": -4.7, "upper_mark_eV": -0.2}, "Se 4p": {"electrons_per_atom": 4.1, "centre_eV": -3.85, "lower_mark_eV": -6.3, "upper_mark_eV": -1.1}}, "shares_within_0.3_eV_of_the_valence_band_top_percent": {"Ru 4d": 73, "Se 4p": 23, "the rest": 3}, "shares_within_0.3_eV_of_the_conduction_band_bottom_percent": {"Se 4p": 83, "Ru 4d": 8, "the rest": 8}, "shares_of_the_highest_filled_state_percent": {"Ru 4d": 79, "Se 4p": 18, "the rest": 3}, "shares_of_the_lowest_empty_state_percent": {"Se 4p": 92, "the rest": 8}}, "structure": {"cell": {"a": 5.971}, "sites": [["Ru", "4a", 0, 0, 0], ["Se", "8c", 0.3803, 0.3803, 0.3803]], "relaxed_in": "r²SCAN", "starting_structure": "a measured one from the Crystallography Open Database"}, "ground_state": {"method": "r²SCAN", "program": "our DFT code", "energy_above_hull_meV_per_atom": 0, "magnetic_order": "none"}, "notes_on_the_results": {"notes": ["The remaining notes are on the crystal's structure and ground state.", "At its size, the gap in r²SCAN is typically 20 to 40% too narrow, by our tests, and can be under half the real one."]}, "run_times": {"this_property": ["Our DFT code, r²SCAN single point with density of states (12 atoms, 5×5×5 k-mesh, 10×10×10 k-mesh for the density of states): 12 s on 16 vCPUs (AMD EPYC)."]}}